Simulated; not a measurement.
{"formula": "Ca3Sn4Te8", "space_group": "C2/m", "property": "Bader charges", "method": {"name": "r²SCAN+rVV10, with Bader's analysis of the density", "program": "our DFT code", "known_error": "In our tests on over 100 crystals, our DFT code's and VASP's mean charges of an element differed by 0.01 e in the median, and by about 0.3 e at most, in perchlorates, where our DFT code's match a calculation with all the electrons."}, "notes": ["Sites are numbered by element in the order of the structure's list, and are given only where an element's atoms differ by 0.05 e or more.", "A Bader charge is not an oxidation state: in a salt it's usually smaller, and in an alloy it also counts how the atoms share the space.", "Our own script averages the atoms' charges, and gives any maximum of the density on a bond between two like atoms of a non-metal or metalloid to those atoms.", "Electrons between the atoms, as in an electride, count as an atom's unless the density has a maximum there.", "The values leave out spin–orbit coupling."], "values": {"mean_charges_e": {"Ca": 1.46, "Sn": 0.77, "Te": -0.93}, "charges_of_unlike_sites_e": {"Sn1": 0.8, "Sn2": 0.86, "Sn3": 0.71, "Te1": -1.08, "Te2": -0.87, "Te3": -0.74, "Te4": -1.03}, "mean_basin_volumes_Å3": {"Ca": 14.7, "Sn": 24.5, "Te": 44.2}}, "structure": {"cell": {"a": 12.532, "b": 12.56, "c": 8.83, "beta": 134.39}, "sites": [["Ca", "2a", 0, 0, 0], ["Ca", "4e", 0.25, 0.25, 0], ["Sn", "2b", 0, 0.5, 0], ["Sn", "2d", 0, 0.5, 0.5], ["Sn", "4f", 0.25, 0.25, 0.5], ["Te", "4g", 0, 0.2499, 0], ["Te", "4h", 0, 0.2563, 0.5], ["Te", "4i", 0.2549, 0, 0.5005], ["Te", "4i", 0.2598, 0, 0.02]], "relaxed_in": "r²SCAN+rVV10", "starting_structure": "a calculated one from the Alexandria database"}, "ground_state": {"method": "r²SCAN+rVV10", "program": "our DFT code", "energy_above_hull_meV_per_atom": 58, "magnetic_order": "none"}, "run_times": {"this_property": ["Our DFT code, r²SCAN+rVV10 single point with Bader charges (15 atoms, 192 k-points): 42 s on 16 vCPUs (Intel Xeon)."]}}